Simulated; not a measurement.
{"formula": "CaUF6", "space_group": "Fm-3m", "property": "refractive index and optical absorption", "method": {"name": "r²SCAN+U by independent particles, moved to HSE06's gap, without excitons, local fields, phonons or spin–orbit coupling", "program": "dft", "known_error": "We have no test on magnets, and in our tests on 54 other crystals with direct gaps over 1.2 eV, it missed the refractive index measured below the gap by 3% on average."}, "notes": ["In a magnet one shift for all transitions is crude, and those within an ion's own shell, which colour many such crystals, are missing. Its magnetic order, with its orbitals, has less symmetry than the given structure, and so adds to any difference between polarisations. Domains, or warmth, would average that part out. With uranium, spin–orbit coupling could lower the edge by anything from almost nothing to about 1.2 eV, and no value from this spectrum is corrected for that. If p, d or f levels of uranium form a band edge, spin–orbit coupling mixes them, which can brighten a weak or forbidden transition, though not one that parity forbids, and can shrink the spread between polarisations. r²SCAN+U misplaces the f levels of uranium, so the transitions from or to them are unreliable.", "Spin–orbit coupling, which is left out, splits a partly filled f shell, and may change the gap and this spectrum markedly.", "The onsets share the error of HSE06's gap. We have no test on such magnets, and in our tests on four magnetic dioxides of actinides HSE06 missed the measured gap by 0.3 eV on average.", "The remaining notes are on the crystal's structure and ground state.", "The ground state's moments on uranium are the spins alone, without the orbital moments that spin–orbit coupling brings. The real moments on uranium, and their order, may be quite different, or they may vanish.", "An order of f orbitals can distort a crystal far more here than it really does.", "In our tests on UO₂, CeO₂ and CeF₃, the gap in r²SCAN+U was about 1 to 3 eV too narrow (against the measured gaps in Chen and Kaltsoyannis, J. Phys. Chem. C 126, 11426, 2022; Lukens et al., Chemical Science, 2023; and Itoh et al., Journal of Luminescence, 2009).", "With spin–orbit coupling a gap in r²SCAN+U is usually too narrow, so it needn't be nearer the real one than the gap without.", "r²SCAN+U can choose the wrong magnetic order, or give one to a crystal that really has none."], "caution": "The crystal's structure or ground state is in some doubt; see the notes after the results.", "structure": {"cell": {"a": 8.884}, "sites": [["Ca", "4a", 0, 0, 0], ["U", "4b", 0.5, 0.5, 0.5], ["F", "24e", 0.2536, 0, 0]], "relaxed_in": "r²SCAN+U (U = 1 eV on uranium)", "starting_structure": "a calculated one from the Alexandria database"}, "values": {"refractive_index_at_long_wavelengths": 1.39, "electronic_permittivity": 1.93, "refractive_index_at_589_nm": 1.4, "abbe_number": 68, "onset_of_direct_absorption_at_1_per_μm_eV": 6.73, "onset_above_band_gap_eV": 3.11, "onset_of_direct_absorption_at_10_per_μm_eV": 6.93, "direct_absorption_at_589_nm_per_μm": 0, "efficiency_of_an_ideal_solar_cell_0.5_μm_thick_by_direct_absorption_percent": 0.0}, "ground_state": {"method": "r²SCAN+U", "program": "dft", "energy_above_hull_meV_per_atom": 103, "magnetic_order": "ferromagnetic", "kind_of_order_is_decided_in_this_method": false}, "notes_on_the_results": {"notes": ["Every transition is moved up by 1.41 eV, which makes the least direct gap 3.62 eV, as in HSE06. That is also its band gap.", "The transition across r²SCAN+U's least direct gap, at L, is forbidden or nearly so: its Kane energy 2|p|²/m is under 0.01 eV. No transition at that point up to 3.0 eV higher has a mean Kane energy of 1 eV.", "Direct absorption that is under 1 per μm, but can still matter in a thick piece, begins at the least direct gap of 3.62 eV.", "Some polarisation reaches 1 per μm at 6.72 eV, and at 6.82 eV all of them do, a spread of 0.10 eV.", "Up to 11 eV, the mean ε₂, smoothed by 0.1 eV, has 5 peaks, of which the lowest in energy and the most prominent are 0.76 at 7.1 eV, 0.54 at 8.5 eV, 0.93 at 9.8 eV and 1.1 at 10.6 eV.", "The remaining notes are on the crystal's structure and ground state.", "The crystal lies 103 meV per atom above another structure of this formula, one from our own calculations in space group Pmn2_1.", "The magnetic order is undecided, since the lowest states are too close to rank with confidence.", "An order of the f orbitals strains the crystal by up to 1.9% and shifts atoms by up to 0.02 Å, which is averaged out in the structure that is given."]}, "run_times": {"this_property": ["HSE06 single point with band energies, 2 runs (8 atoms, 50 k-points, bands at 2 k-points, spin-polarised): 35 s to 2.2 min each on 16 vCPUs.", "PBEsol+U single point, 2 runs (8 atoms, 16 k-points, spin-polarised): 4 s each on 4 vCPUs (Intel Xeon).", "PBEsol+U search for the lowest filling of the orbitals (8 atoms, 16 k-points, spin-polarised, light settings): 12 s on 4 vCPUs (Intel Xeon).", "r²SCAN+U single point with independent-particle optics, 2 runs (8 atoms, 6×6×6 k-mesh, spin-polarised): 56 s (1 k-point for the optics, 31 empty bands) and 11 min (51 empty bands, k·p interpolation between the k-points) on 4 vCPUs (Intel Xeon).", "Together these used 93 vCPU-minutes."]}}